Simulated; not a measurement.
{"formula": "C5H7N3O4", "space_group": "P-1", "property": "Bader charges", "method": {"name": "r²SCAN+rVV10, with Bader's analysis of the density", "program": "our DFT code", "known_error": "In our tests on over 100 crystals, our DFT code's and VASP's mean charges of an element differed by 0.01 e in the median, and by about 0.3 e at most, in perchlorates, where our DFT code's match a calculation with all the electrons."}, "notes": ["Sites are numbered by element in the order of the structure's list, and are given only where an element's atoms differ by 0.05 e or more.", "A Bader charge is not an oxidation state: in a salt it's usually smaller, and in an alloy it also counts how the atoms share the space.", "Our own script averages the atoms' charges, and gives any maximum of the density on a bond between two like atoms of a non-metal or metalloid to those atoms.", "The remaining notes are on the crystal's structure and ground state.", "In a crystal of molecules, the gap in r²SCAN+rVV10 was typically 35 to 45% narrower than by G₀W₀ in our tests."], "structure": {"cell": {"a": 4.988, "b": 8.504, "c": 8.59, "alpha": 102.87, "beta": 89.7, "gamma": 98.2}, "sites": [["C", "2i", 0.0186, 0.2185, 0.0038], ["C", "2i", 0.1292, 0.6504, 0.9076], ["C", "2i", 0.3028, 0.7809, 0.3821], ["C", "2i", 0.3739, 0.2884, 0.4773], ["C", "2i", 0.4152, 0.8062, 0.535], ["H", "2i", 0.1284, 0.8837, 0.0573], ["H", "2i", 0.1528, 0.1778, 0.0811], ["H", "2i", 0.1397, 0.8312, 0.3381], ["H", "2i", 0.1389, 0.2659, 0.9134], ["H", "2i", 0.1765, 0.5104, 0.7066], ["H", "2i", 0.2393, 0.3034, 0.3854], ["H", "2i", 0.4133, 0.6321, 0.1671], ["O", "2i", 0.0641, 0.5998, 0.7536], ["O", "2i", 0.1322, 0.9758, 0.6628], ["O", "2i", 0.2985, 0.5902, 0.9693], ["O", "2i", 0.465, 0.9268, 0.7989], ["N", "2i", 0.3325, 0.909, 0.6741], ["N", "2i", 0.359, 0.3666, 0.6279], ["N", "2i", 0.4447, 0.6776, 0.2892]], "relaxed_in": "r²SCAN+rVV10", "starting_structure": "a measured one from the Crystallography Open Database"}, "values": {"mean_charges_e": {"C": 0.61, "H": 0.25, "O": -0.87, "N": -0.45}, "charges_of_unlike_sites_e": {"C1": -0.03, "C2": 1.64, "C3": 0.52, "C4": 0.58, "C5": 0.36, "H1": 0.08, "H2": 0.07, "H3": 0.19, "H4": 0.06, "H5": 0.64, "H6": 0.17, "H7": 0.57, "O1": -1.24, "O2": -0.51, "O3": -1.26, "O4": -0.49, "N1": 0.29, "N2": -0.77, "N3": -0.88}, "mean_basin_volumes_Å3": {"C": 8.6, "H": 4.6, "O": 16.5, "N": 11.0}}, "ground_state": {"method": "r²SCAN+rVV10", "program": "our DFT code", "energy_above_hull_meV_per_atom": 366, "magnetic_order": "none"}, "notes_on_the_results": {"notes": ["The remaining notes are on the crystal's structure and ground state.", "Its volume ends 7% smaller than in the measured structure from which it began. The calculation leaves out thermal and zero-point expansion."]}, "run_times": {"this_property": ["Our DFT code, r²SCAN+rVV10 single point with Bader charges (38 atoms, 128 k-points): 26 s on 16 vCPUs (Intel Xeon)."]}}